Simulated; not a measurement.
{"material": "AlN with Sc on 50% of the cation sites, as a (0001) film at -1% biaxial strain", "wanted": "its permittivity, stiffness and piezoelectric constants", "series": ["AlN with n Sc on cation sites, in a cell of 48 formula units, as a film at -1% strain: the number n changes", "AlN with 24 Sc on cation sites, in a cell of 48 formula units, as a film: the strain changes"], "method": "Plane-wave PAW DFT in our DFT code, at 0 K, in a neutral periodic cell of 48 formula units, Al24Sc24N48, with a smooth cutoff centred at 570 eV (510 in HSE06). Structures were searched with the learned potential PET-MAD, and relaxed on the forces of r²SCAN+rVV10. The cations are in one fixed quasi-random arrangement. The film is a bulk cell with no surfaces, whose plane is held at this strain from the same composition's stress-free wurtzite phase (positive is tensile). Its height is free. Values in r²SCAN, PBEsol and LDA are each relaxed again in that functional, on its own lattice. Gaps are between the last filled and the first empty level on four k-points that include Γ, after a search for lower electronic states, and HSE06's are on the r²SCAN+rVV10 structures. Optical permittivities and Born charges are by perturbation theory, on k-points that our DFT code refines. The ions' harmonic response, the stiffness and the Berry phases are by finite differences on the k-point (¼, ¼, ¼).", "definitions": "Permittivities are relative and at fixed strain, stiffnesses are at fixed field, and piezoelectric constants are the proper ones. All are those of one domain, with no part from moving walls, hopping defects or a change of phase. Axis 3 is c, from a cation to the anion that it bonds along c, and the tensors are averaged about it. d33f = e33/C33 and e31f = e31 − e33·C13/C33 are a clamped film's, kt² = e33²/(e33² + ε₀·ε33·C33), and the sound speed is the longitudinal one at open circuit. Stiffnesses are the slopes of the stress in the strained state, and C13 is that of σ3. The effective polar frequency is that at which one vibration with all the Born charges' strength would give the ions' part of the permittivity. The shifts are means along axis 3, for a field or a strain along it, and linearity is tested only there. Coordinations are Hoppe's effective ones.", "known_errors": ["Mean errors of r²SCAN+rVV10 against measurements at room temperature, with marks that were set beforehand: undoped wurtzites' stiffness, 5% on 15 values (mark 10%); undoped wurtzites' piezoelectric constants, 17% on 6 values (mark 20%); undoped wurtzites' static permittivity, 8% on 5 values (mark 15%); AlScN's stiffness, 5% on 14 values (mark 10%) and 8% on 6 changes with doping (mark 50%); AlScN's piezoelectric constants e, 10% on 11 values (mark 20%) and 22% on 2 changes with doping (mark 50%); AlScN's piezoelectric constants d, 13% on 7 values (mark 30%); d33 in wurtzite alloys other than AlScN, 57% on 4 values (mark 30%), which misses; their gain in d33, 37% on 6 changes with doping (mark 50%); AlN alloys' coupling, 36% on 7 values (mark 30%) and 65% on 2 changes with doping (mark 50%), which misses; AlN alloys' sound speed, 6% on 5 values (mark 7%) and 20% on 3 changes with doping (mark 50%); AlN alloys' static permittivity, 19% on 8 values (mark 20%); wurtzites' optical permittivity, 12% on 11 values (mark 10%) and 37% on 5 changes with doping (mark 50%), which misses.", "For AlN and its alloys alone, the sizes were off by these amounts: static permittivity −35 to +15% (9 values); constants e −13 to +24% (14 values); constants d −22 to +28% (9 values); coupling −4 to +94% (7 values); stiffness −16 to +14% (19 values); optical permittivity −6 to −3% (3 values).", "Most alloys' measured values are films' or resonators', and laboratories differ by up to about half, so that error may not all be the method's. Strained films, GaN's piezoelectric constants and hosts other than AlN, GaN and ZnO weren't checked against measurements.", "Against denser k-meshes, in three alloys, the semilocal permittivities, stiffnesses and e33 moved by 0.2% at most, and the shears' e by under 2%.", "In 8 polar cells VASP, along our DFT code's patterns of shifts, differed on average by 12.6% in the ions' part of ε33, 1.2% in e33 and 0.3% in C33.", "In 12 nitride alloys, the standard deviation between two or three quasi-random arrangements was 0 to 8% in e33, 1 to 12% in d33f and 0 to 5% in ε33."], "phases": {"wurtzite": {"static_permittivity_33": {"r²SCAN+rVV10": 15.85, "r²SCAN": 15.24}, "static_permittivity_11": {"r²SCAN+rVV10": 10.09, "r²SCAN": 10.11}, "optical_permittivity_33": {"r²SCAN+rVV10": 5.64, "r²SCAN": 5.59}, "optical_permittivity_11": {"r²SCAN+rVV10": 5.32, "r²SCAN": 5.28}, "e33_C_per_m2": {"r²SCAN+rVV10": 3.35, "r²SCAN": 3.05}, "e31_C_per_m2": {"r²SCAN+rVV10": -0.87, "r²SCAN": -0.81}, "e15_C_per_m2": {"r²SCAN+rVV10": -0.18, "r²SCAN": -0.18}, "d33f_pm_per_V": {"r²SCAN+rVV10": 24.04, "r²SCAN": 20.35}, "e31f_C_per_m2": {"r²SCAN+rVV10": -4.3, "r²SCAN": -3.64}, "thickness_coupling_kt2_percent": {"r²SCAN+rVV10": 36.5, "r²SCAN": 31.5}, "C33_GPa": {"r²SCAN+rVV10": 140, "r²SCAN": 150}, "C11_GPa": {"r²SCAN+rVV10": 289, "r²SCAN": 288}, "C12_GPa": {"r²SCAN+rVV10": 165, "r²SCAN": 159}, "C13_GPa": {"r²SCAN+rVV10": 142, "r²SCAN": 139}, "C44_GPa": {"r²SCAN+rVV10": 107, "r²SCAN": 103}, "sound_speed_along_c_km_per_s": {"r²SCAN+rVV10": 7.96, "r²SCAN": 7.97}, "gap_eV": {"r²SCAN+rVV10": 3.23, "r²SCAN": 3.42, "HSE06": 4.07}, "lattice_constants_A": {"r²SCAN+rVV10": [3.351, 4.923], "r²SCAN": [3.343, 4.979]}, "no_value": {"PBEsol": "Its stress-free polar phase wasn't found, so the film has no plane.", "LDA": "Its stress-free polar phase wasn't found, so the film has no plane."}, "what_explains_them_in_r²SCAN+rVV10": {"c_over_a": 1.469, "mean_u": 0.4096, "least_and_most_buckling_of_a_column_A": [0.28, 0.58], "volume_per_cation_site_A3": 23.93, "density_g_per_cm3": 3.468, "by_element": {"Al": {"coordination": 4.0, "bond_A": 1.909, "bader_charge_e": 2.49, "born_charge_11_33_e": [2.69, 2.83], "shift_against_N_pm_per_MV_per_cm": 0.33, "shift_against_N_pm_per_percent_of_strain": 1.3}, "Sc": {"coordination": 4.0, "bond_A": 2.085, "bader_charge_e": 1.88, "born_charge_11_33_e": [3.04, 3.27], "shift_against_N_pm_per_MV_per_cm": 0.53, "shift_against_N_pm_per_percent_of_strain": 2.41}, "N": {"coordination": 3.8, "bond_A": 1.977, "bader_charge_e": -2.19, "born_charge_11_33_e": [-2.86, -3.05]}}, "mean_stress_in_the_plane_GPa": -1.4, "effective_polar_frequency_11_33_per_cm": [598, 434], "ions'_part_of_the_permittivity_33": {"linear": 10.21, "between fields of ±1 MV/cm": 10.2}, "with_the_ions_clamped": {"e33_C_per_m2": -0.47, "C33_GPa": 323}, "ions'_part_of_e33_C_per_m2": {"linear": 3.82, "between strains of ±0.5%": 3.83}}}}, "changes": {"from": "AlN with Sc on 50% of the cation sites, as a (0001) film at 0% biaxial strain", "the wurtzite phase's static permittivity along c": {"r²SCAN+rVV10": -2.32, "r²SCAN": -1.78, "methods_agree_on_the_sign": "yes"}, "the wurtzite phase's e33, in C/m²": {"r²SCAN+rVV10": -0.59, "r²SCAN": -0.55, "methods_agree_on_the_sign": "yes"}, "the wurtzite phase's d33 with its plane clamped, in pm/V": {"r²SCAN+rVV10": -7.89, "r²SCAN": -7.39, "methods_agree_on_the_sign": "yes"}, "the wurtzite phase's thickness coupling kt², in %": {"r²SCAN+rVV10": -7.4, "r²SCAN": -8.3, "methods_agree_on_the_sign": "yes"}, "the wurtzite phase's C33, in GPa": {"r²SCAN+rVV10": 16, "r²SCAN": 20, "methods_agree_on_the_sign": "yes"}}, "r²SCAN+rVV10_structure_of_the_wurtzite_phase": {"cell_A": [[10.052, 0.0, 0.0], [0.0, 11.607, 0.0], [0.0, 0.0, 9.845]], "fractional_positions": {"Al": "0.9942 0.0062 0.0036; 0.1647 0.2423 0.0010; 0.9965 0.0111 0.5054; 0.1507 0.2543 0.5075; 0.9941 0.1743 0.7577; 0.1559 0.4099 0.7573; 0.9920 0.6637 0.2619; 0.9900 0.4923 0.5131; 0.9940 0.6592 0.7470; 0.3377 0.1771 0.2652; 0.5040 0.4116 0.2643; 0.5128 0.2505 0.5079; 0.5129 0.9215 0.2597; 0.5074 0.9214 0.7504; 0.8336 0.2510 0.9980; 0.6725 0.0058 0.5091; 0.8335 0.2500 0.5124; 0.6739 0.1680 0.7542; 0.8296 0.4132 0.7533; 0.6655 0.4927 0.0019; 0.8331 0.9122 0.2659; 0.6788 0.4982 0.5079; 0.8324 0.7389 0.5066; 0.6778 0.6603 0.7595", "Sc": "0.9968 0.1654 0.2444; 0.1579 0.4115 0.2409; 0.9914 0.4962 0.9851; 0.1585 0.7512 0.0016; 0.1604 0.9239 0.2433; 0.1518 0.7514 0.4910; 0.1638 0.9236 0.7480; 0.3388 0.0095 0.0058; 0.5009 0.2536 0.9930; 0.3399 0.0055 0.4839; 0.3302 0.1712 0.7307; 0.5073 0.4191 0.7343; 0.3346 0.4925 0.9975; 0.5037 0.7515 0.9854; 0.3359 0.6676 0.2533; 0.3259 0.4873 0.4906; 0.5154 0.7521 0.5044; 0.3278 0.6651 0.7374; 0.6788 0.9998 0.9928; 0.6663 0.1635 0.2492; 0.8280 0.4179 0.2509; 0.8405 0.7534 0.9962; 0.6695 0.6650 0.2405; 0.8384 0.9164 0.7288", "N": "0.9791 0.9951 0.1969; 0.1789 0.2364 0.1940; 0.9926 0.1700 0.4557; 0.1408 0.4096 0.4517; 0.0014 0.0218 0.6954; 0.1450 0.2568 0.6984; 0.9974 0.1686 0.9551; 0.1618 0.3995 0.9547; 0.9924 0.5129 0.1945; 0.1525 0.7451 0.2241; 0.9829 0.6507 0.4556; 0.1519 0.9298 0.4565; 0.9954 0.4942 0.7119; 0.1474 0.7480 0.7056; 0.9998 0.6645 0.9360; 0.1583 0.9298 0.9712; 0.3533 0.0130 0.2290; 0.4916 0.2559 0.2098; 0.3320 0.1906 0.4655; 0.5202 0.4112 0.4636; 0.3463 0.9930 0.6989; 0.5175 0.2445 0.7016; 0.3230 0.1751 0.9404; 0.5102 0.4227 0.9422; 0.3429 0.4901 0.2244; 0.5005 0.7655 0.2068; 0.3351 0.6671 0.4724; 0.5225 0.9245 0.4519; 0.3145 0.4877 0.7067; 0.5201 0.7531 0.7206; 0.3289 0.6650 0.9567; 0.5038 0.9230 0.9411; 0.6754 0.9870 0.2067; 0.8312 0.2522 0.1885; 0.6735 0.1667 0.4614; 0.8326 0.4102 0.4645; 0.6618 0.0089 0.7034; 0.8325 0.2514 0.7056; 0.6790 0.1718 0.9489; 0.8171 0.4071 0.9469; 0.6505 0.4910 0.1942; 0.8459 0.7563 0.2103; 0.6803 0.6552 0.4515; 0.8360 0.9149 0.4678; 0.6840 0.5063 0.6984; 0.8339 0.7350 0.7004; 0.6750 0.6514 0.9562; 0.8515 0.9222 0.9365"}}, "run_times": ["one phase's search with PET-MAD, and its r²SCAN+rVV10 relaxations in our DFT code (96 atoms): 191 s on 4 vCPUs (AMD EPYC).", "one phase's search with PET-MAD, and its r²SCAN+rVV10 relaxations in our DFT code (96 atoms): 192 s on 8 vCPUs (AMD EPYC).", "one phase's r²SCAN+rVV10 relaxations in our DFT code as a clamped film, with starts and steps from PET-MAD (96 atoms): 188 s on 4 vCPUs (AMD EPYC).", "r²SCAN+rVV10 relaxations and responses to fields and strains, for 1 phase, in our DFT code (96 atoms): 1,009 s on 8 vCPUs (AMD EPYC).", "the phases relaxed again in r²SCAN, in our DFT code, with steps from PET-MAD (96 atoms): 118 s on 4 vCPUs (AMD EPYC).", "r²SCAN relaxations and responses to fields and strains, for 1 phase, in our DFT code (96 atoms): 684 s on 8 vCPUs (AMD EPYC).", "the phases relaxed again in PBEsol, in our DFT code, with steps from PET-MAD (96 atoms): 184 s on 4 vCPUs (Intel Xeon).", "the phases relaxed again in LDA, in our DFT code, with steps from PET-MAD (96 atoms): 95 s on 4 vCPUs (AMD EPYC).", "HSE06 single points in our DFT code, with a search for lower electronic states (96 atoms): 12 s on one H200."]}